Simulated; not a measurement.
{"formula": "Ca4PtO6", "space_group": "R-3c", "property": "shifts of the vibrations at Γ with pressure", "method": {"name": "harmonic modes at Γ, from force constants by perturbation theory in r²SCAN, in cells with 2% less and more volume, with the shape and atoms relaxed", "program": "The DFT code, with our own scripts for the modes and their slopes", "known_error": "In our tests on 14 insulators without moments, half of 62 measured slopes, all under 10 cm⁻¹ per GPa, were met within 0.4, and nine in ten within 1.1."}, "notes": ["A Grüneisen parameter is −d ln ν/d ln V, and a slope is that times the frequency over the bulk modulus, both at zero pressure and 0 K.", "In our tests, two codes' Grüneisen parameters differed by up to 0.15 for lines above 170 cm⁻¹, and mostly by up to 0.4 for those from 90 to 150, and none under 90 was compared. For a line near 90 cm⁻¹ that pressure softens fast, they were −5.9 and −4.4.", "Polar modes are taken at their transverse frequencies.", "The values leave out spin–orbit coupling.", "The remaining notes are on the crystal's structure and ground state.", "In our tests on compounds of Rh, Ir, Pd, Pt or Au with oxygen or a halogen, the gap in r²SCAN was typically 30 to 50% narrower than HSE06's, which may itself be too wide."], "values": {"highest_mode_slope_cm-1_per_GPa": 5.0, "highest_mode_gruneisen_parameter": 0.95, "least_gruneisen_parameter_of_modes_from_50_cm-1": 0.61, "modes": [{"frequency_cm-1": 113, "symmetry": "Eg", "allowed_in": "Raman", "gruneisen_parameter": 2.3, "slope_cm-1_per_GPa": 2.2, "kinetic_energy_and_motion": "Ca 70%, O 30%"}, {"frequency_cm-1": 123, "symmetry": "Eu", "allowed_in": "infrared", "gruneisen_parameter": 1.1, "slope_cm-1_per_GPa": 1.2, "kinetic_energy_and_motion": "Pt 74%, O 20%; shifts PtO₆ groups"}, {"frequency_cm-1": 148, "symmetry": "Eu", "allowed_in": "infrared", "gruneisen_parameter": 2.9, "slope_cm-1_per_GPa": 3.6, "kinetic_energy_and_motion": "Ca 72%, Pt 17%"}, {"frequency_cm-1": 151, "symmetry": "A2g", "allowed_in": "neither Raman nor infrared", "gruneisen_parameter": 3.1, "slope_cm-1_per_GPa": 3.9, "kinetic_energy_and_motion": "O 51%, Ca 49%"}, {"frequency_cm-1": 154, "symmetry": "A1g", "allowed_in": "Raman", "gruneisen_parameter": 2.8, "slope_cm-1_per_GPa": 3.6, "kinetic_energy_and_motion": "Ca 99%"}, {"frequency_cm-1": 157, "symmetry": "A1u", "allowed_in": "neither Raman nor infrared", "gruneisen_parameter": 0.8, "slope_cm-1_per_GPa": 1.1, "kinetic_energy_and_motion": "Pt 79%, O 18%; shifts PtO₆ groups"}, {"frequency_cm-1": 158, "symmetry": "A2u", "allowed_in": "infrared", "gruneisen_parameter": 2.3, "slope_cm-1_per_GPa": 3.1, "kinetic_energy_and_motion": "Ca 70%, Pt 22%"}, {"frequency_cm-1": 167, "symmetry": "Eg", "allowed_in": "Raman", "gruneisen_parameter": 1.8, "slope_cm-1_per_GPa": 2.5, "kinetic_energy_and_motion": "Ca 95%"}, {"frequency_cm-1": 174, "symmetry": "Eu", "allowed_in": "infrared", "gruneisen_parameter": 1.5, "slope_cm-1_per_GPa": 2.2, "kinetic_energy_and_motion": "Ca 84%"}, {"frequency_cm-1": 176, "symmetry": "A2u", "allowed_in": "infrared", "gruneisen_parameter": 2.66, "slope_cm-1_per_GPa": 4.0, "kinetic_energy_and_motion": "Ca 83%, O 16%"}, {"frequency_cm-1": 185, "symmetry": "A2g", "allowed_in": "neither Raman nor infrared", "gruneisen_parameter": 2.61, "slope_cm-1_per_GPa": 4.1, "kinetic_energy_and_motion": "O 51%, Ca 49%"}, {"frequency_cm-1": 213, "symmetry": "A1u", "allowed_in": "neither Raman nor infrared", "gruneisen_parameter": 2.78, "slope_cm-1_per_GPa": 5.0, "kinetic_energy_and_motion": "Ca 88%"}, {"frequency_cm-1": 216, "symmetry": "Eg", "allowed_in": "Raman", "gruneisen_parameter": 2.68, "slope_cm-1_per_GPa": 4.9, "kinetic_energy_and_motion": "Ca 74%, O 26%"}, {"frequency_cm-1": 219, "symmetry": "A1g", "allowed_in": "Raman", "gruneisen_parameter": 2.29, "slope_cm-1_per_GPa": 4.2, "kinetic_energy_and_motion": "O 99%; turns PtO₆ groups"}, {"frequency_cm-1": 237, "symmetry": "A2g", "allowed_in": "neither Raman nor infrared", "gruneisen_parameter": 1.29, "slope_cm-1_per_GPa": 2.6, "kinetic_energy_and_motion": "Ca 90%"}, {"frequency_cm-1": 239, "symmetry": "Eu", "allowed_in": "infrared", "gruneisen_parameter": 2.15, "slope_cm-1_per_GPa": 4.3, "kinetic_energy_and_motion": "Ca 90%"}, {"frequency_cm-1": 248, "symmetry": "Eg", "allowed_in": "Raman", "gruneisen_parameter": 1.59, "slope_cm-1_per_GPa": 3.3, "kinetic_energy_and_motion": "O 72%, Ca 28%"}, {"frequency_cm-1": 261, "symmetry": "Eu", "allowed_in": "infrared", "gruneisen_parameter": 1.23, "slope_cm-1_per_GPa": 2.7, "kinetic_energy_and_motion": "Ca 90%"}, {"frequency_cm-1": 263, "symmetry": "A2u", "allowed_in": "infrared", "gruneisen_parameter": 1.3, "slope_cm-1_per_GPa": 2.9, "kinetic_energy_and_motion": "O 79%, Ca 20%; bends PtO₆ groups"}, {"frequency_cm-1": 286, "symmetry": "Eg", "allowed_in": "Raman", "gruneisen_parameter": 1.4, "slope_cm-1_per_GPa": 3.4, "kinetic_energy_and_motion": "Ca 61%, O 39%"}, {"frequency_cm-1": 303, "symmetry": "Eu", "allowed_in": "infrared", "gruneisen_parameter": 0.61, "slope_cm-1_per_GPa": 1.6, "kinetic_energy_and_motion": "O 81%; bends PtO₆ groups"}, {"frequency_cm-1": 307, "symmetry": "A2g", "allowed_in": "neither Raman nor infrared", "gruneisen_parameter": 1.28, "slope_cm-1_per_GPa": 3.3, "kinetic_energy_and_motion": "Ca 57%, O 43%"}, {"frequency_cm-1": 310, "symmetry": "A2u", "allowed_in": "infrared", "gruneisen_parameter": 0.8, "slope_cm-1_per_GPa": 2.1, "kinetic_energy_and_motion": "Ca 60%, O 27%"}, {"frequency_cm-1": 312, "symmetry": "Eg", "allowed_in": "Raman", "gruneisen_parameter": 1.18, "slope_cm-1_per_GPa": 3.1, "kinetic_energy_and_motion": "O 58%, Ca 42%"}, {"frequency_cm-1": 329, "symmetry": "A1u", "allowed_in": "neither Raman nor infrared", "gruneisen_parameter": 0.69, "slope_cm-1_per_GPa": 1.9, "kinetic_energy_and_motion": "O 90%; bends PtO₆ groups"}, {"frequency_cm-1": 341, "symmetry": "Eu", "allowed_in": "infrared", "gruneisen_parameter": 1.0, "slope_cm-1_per_GPa": 2.9, "kinetic_energy_and_motion": "O 89%; bends PtO₆ groups"}, {"frequency_cm-1": 357, "symmetry": "Eg", "allowed_in": "Raman", "gruneisen_parameter": 1.34, "slope_cm-1_per_GPa": 4.0, "kinetic_energy_and_motion": "O 78%, Ca 22%"}, {"frequency_cm-1": 373, "symmetry": "Eg", "allowed_in": "Raman", "gruneisen_parameter": 1.14, "slope_cm-1_per_GPa": 3.6, "kinetic_energy_and_motion": "O 92%; bends PtO₆ groups"}, {"frequency_cm-1": 377, "symmetry": "Eu", "allowed_in": "infrared", "gruneisen_parameter": 1.21, "slope_cm-1_per_GPa": 3.8, "kinetic_energy_and_motion": "O 98%; bends PtO₆ groups"}, {"frequency_cm-1": 406, "symmetry": "A2u", "allowed_in": "infrared", "gruneisen_parameter": 1.44, "slope_cm-1_per_GPa": 4.9, "kinetic_energy_and_motion": "O 69%, Ca 27%; bends PtO₆ groups"}, {"frequency_cm-1": 416, "symmetry": "Eu", "allowed_in": "infrared", "gruneisen_parameter": 1.1, "slope_cm-1_per_GPa": 3.9, "kinetic_energy_and_motion": "O 92%; bends PtO₆ groups"}, {"frequency_cm-1": 417, "symmetry": "A2g", "allowed_in": "neither Raman nor infrared", "gruneisen_parameter": 1.35, "slope_cm-1_per_GPa": 4.8, "kinetic_energy_and_motion": "Ca 55%, O 45%"}, {"frequency_cm-1": 432, "symmetry": "A1g", "allowed_in": "Raman", "gruneisen_parameter": 1.08, "slope_cm-1_per_GPa": 3.9, "kinetic_energy_and_motion": "O 100%; bends PtO₆ groups"}, {"frequency_cm-1": 470, "symmetry": "A1u", "allowed_in": "neither Raman nor infrared", "gruneisen_parameter": 0.96, "slope_cm-1_per_GPa": 3.8, "kinetic_energy_and_motion": "O 92%; bends PtO₆ groups"}, {"frequency_cm-1": 504, "symmetry": "A2u", "allowed_in": "infrared", "gruneisen_parameter": 1.25, "slope_cm-1_per_GPa": 5.3, "kinetic_energy_and_motion": "O 80%; stretches Pt–O antisymmetrically"}, {"frequency_cm-1": 515, "symmetry": "Eu", "allowed_in": "infrared", "gruneisen_parameter": 1.17, "slope_cm-1_per_GPa": 5.1, "kinetic_energy_and_motion": "O 85%; stretches Pt–O antisymmetrically"}, {"frequency_cm-1": 550, "symmetry": "A1u", "allowed_in": "neither Raman nor infrared", "gruneisen_parameter": 1.2, "slope_cm-1_per_GPa": 5.6, "kinetic_energy_and_motion": "O 91%; stretches Pt–O antisymmetrically"}, {"frequency_cm-1": 564, "symmetry": "Eu", "allowed_in": "infrared", "gruneisen_parameter": 1.17, "slope_cm-1_per_GPa": 5.6, "kinetic_energy_and_motion": "O 88%; stretches Pt–O antisymmetrically"}, {"frequency_cm-1": 597, "symmetry": "Eg", "allowed_in": "Raman", "gruneisen_parameter": 0.98, "slope_cm-1_per_GPa": 4.9, "kinetic_energy_and_motion": "O 100%; stretches Pt–O antisymmetrically"}, {"frequency_cm-1": 611, "symmetry": "Eg", "allowed_in": "Raman", "gruneisen_parameter": 0.97, "slope_cm-1_per_GPa": 5.0, "kinetic_energy_and_motion": "O 99%; stretches Pt–O antisymmetrically"}, {"frequency_cm-1": 618, "symmetry": "A2g", "allowed_in": "neither Raman nor infrared", "gruneisen_parameter": 0.89, "slope_cm-1_per_GPa": 4.6, "kinetic_energy_and_motion": "O 99%; stretches Pt–O symmetrically"}, {"frequency_cm-1": 628, "symmetry": "A1g", "allowed_in": "Raman", "gruneisen_parameter": 0.95, "slope_cm-1_per_GPa": 5.0, "kinetic_energy_and_motion": "O 100%; stretches Pt–O symmetrically"}], "bulk_modulus_GPa": 118, "percent_change_of_axes_for_1_percent_of_volume": {"a": 0.39, "c": 0.21}}, "structure": {"cell": {"a": 9.317, "c": 11.209}, "sites": [["Ca", "6a", 0, 0, 0.25], ["Ca", "18e", 0.3635, 0, 0.25], ["Pt", "6b", 0, 0, 0], ["O", "36f", 0.0334, 0.1923, 0.3951]], "relaxed_in": "r²SCAN", "starting_structure": "a measured one from the Crystallography Open Database"}, "ground_state": {"method": "r²SCAN", "program": "dft", "energy_above_hull_meV_per_atom": 5, "magnetic_order": "none"}, "notes_on_the_results": {"notes": ["A separate calculation of its harmonic spectrum, by frozen waves, found no imaginary mode at its own wavevectors."]}, "run_times": {"this_property": ["r²SCAN relaxation in a fixed cell, 5 runs (22 atoms, 128 k-points): from 7 s (1 step) to 16 s (3 steps) on 16 vCPUs (AMD EPYC), summing to 62 s.", "r²SCAN DFPT Γ-point phonons with their ground state, 3 runs (22 atoms, 54 k-points): 40 to 44 s each on 16 vCPUs (AMD EPYC), summing to 2.1 min.", "Together these used 50 vCPU-minutes."]}}